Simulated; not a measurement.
{"formula": "RbNaAg2Br4", "space_group": "I222", "property": "refractive index and optical absorption", "method": {"name": "r²SCAN+rVV10 by independent particles, moved to HSE06's gap, without excitons, local fields, phonons or spin–orbit coupling", "program": "dft", "known_error": "In our tests on 54 crystals with direct gaps over 1.2 eV, it missed the refractive index measured below the gap by 3% on average, while Abbe numbers were about a quarter too high, and absorption near the edge was often only half the measured."}, "notes": ["The onsets share the error of HSE06's gap. In our tests on 80 compounds of Cu or Ag, HSE06 missed the measured gap by 0.35 eV on average, and was usually too narrow.", "Coordinates of k are in the reciprocal axes of the conventional cell.", "The remaining notes are on the crystal's structure and ground state.", "r²SCAN+rVV10 puts Cu's and Ag's filled d levels too high, so such a compound's gap is typically 1 to 2 eV too narrow, and can close."], "caution": "Some of these results are doubtful; see the notes after them.", "values": {"refractive_index_at_long_wavelengths": 1.87, "electronic_permittivity": 3.51, "refractive_index_at_589_nm": 1.93, "refractive_index_at_589_nm_by_polarisation": {"along a": 1.98, "along b": 1.96, "along c": 1.85}, "birefringence_at_long_wavelengths": 0.116, "birefringence_at_589_nm": 0.127, "abbe_number": null, "onset_of_direct_absorption_at_1_per_μm_eV": 3.6, "onset_above_band_gap_eV": 1.06, "onset_of_direct_absorption_at_10_per_μm_eV": 4.33, "direct_absorption_at_589_nm_per_μm": 0, "efficiency_of_an_ideal_solar_cell_0.5_μm_thick_by_direct_absorption_percent": 0.6}, "structure": {"cell": {"a": 7.434, "b": 7.842, "c": 8.31}, "sites": [["Rb", "2a", 0, 0, 0], ["Na", "2c", 0, 0, 0.5], ["Ag", "4j", 0, 0.5, 0.1752], ["Br", "8k", 0.2338, 0.2036, 0.3156]], "relaxed_in": "r²SCAN+rVV10", "starting_structure": "a calculated one from the Alexandria database"}, "ground_state": {"method": "r²SCAN+rVV10", "program": "dft", "energy_above_hull_meV_per_atom": 57, "magnetic_order": "none"}, "notes_on_the_results": {"notes": ["Every transition is moved up by 0.80 eV, which makes the least direct gap 3.55 eV, as in HSE06. The band gap in HSE06 is 2.55 eV, and without phonons nothing is absorbed between the two.", "The transition across r²SCAN+rVV10's least direct gap, at a point near k = (0, 0, 0.37), is weak: its Kane energy 2|p|²/m is 0.28 eV, as a mean over polarisations (0.00 along a, 0.00 along b and 0.85 along c). The first transition at that point whose mean Kane energy is 1 eV or more lies 1.29 eV higher.", "Some polarisation reaches 1 per μm at 3.55 eV, and at 3.77 eV all of them do, a spread of 0.22 eV. By axis, it is first reached at 3.77 eV along a, 3.71 eV along b and 3.55 eV along c.", "Up to 11 eV, the mean ε₂, smoothed by 0.1 eV, has peaks of 2.8 at 4.6 eV, 3.1 at 5.7 eV, 3.7 at 9.5 eV and 3.3 at 10.6 eV.", "The mean index rises by 0.0490 from 656 to 486 nm, for an Abbe number of 19.0, which doesn't count, since with phonons the crystal would absorb some of that light across its indirect gap.", "Sunlight (AM1.5G) offers 5.6 mA/cm² above the band gap of 2.55 eV, of which a film 500 nm thick on a mirror, with no reflection at its front, absorbs 0.3 by direct transitions. With only the radiative loss of a perfect absorber with that gap, a film's efficiency would be 0.6%. With so indirect a gap a real film also absorbs with a phonon's help, as silicon does, and could be far more efficient."]}, "run_times": {"this_property": ["HSE06 single point with band energies (8 atoms, 45 k-points, bands at 2 k-points): 40 s on 16 vCPUs (Intel Xeon).", "r²SCAN+rVV10 single point with independent-particle optics (8 atoms, 4×4×4 k-mesh, 85 bands, k·p interpolation between the k-points): 51 s on 4 vCPUs (Intel Xeon).", "r²SCAN+rVV10 single point with independent-particle optics (8 atoms, 4×4×4 k-mesh, 1 k-point for the optics, 19 empty bands): 36 s on 4 vCPUs (Intel Xeon).", "Together these used 16 vCPU-minutes."]}}